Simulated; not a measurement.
{"formula": "BaCoAl4", "space_group": "Pmma", "property": "relaxed structure and formation energy", "method": {"name": "r²SCAN", "program": "dft", "known_error": "On alloys and other crystals with few anions or none in our tests, it missed measured formation enthalpies by 0.05 eV per atom and volumes by 1.5% on average. Its competing phases and elements may have used any of our builds. Put on one zero, their energies agreed within 0.13 meV per atom in nine of ten, but about one magnetic run in fifty ended in another state."}, "notes": ["A learned potential took the relaxation's first steps, and DFT finished it. No distortion of lower symmetry was looked for, except any that an order of spins or orbitals brings, so the crystal may be unstable against one.", "The hull is built from a list of measured and predicted phases of these elements, in the same method. Most of those were relaxed by a learned potential and then loosely by DFT, which in a few left the potential's cell as it was.", "In our tests the cohesive energies of 22 transition metals missed by 0.4 eV per atom on average, and a compound carries its elements' errors in proportion.", "The states at the Fermi level are averaged over about 0.1 eV.", "A label such as Al1 counts that element's sites, in the structure's order.", "The formation energy is relative to bcc Ba, ferromagnetic fcc Co (lower in r²SCAN than its usual form) and fcc Al.", "Our list of phases has no other structure of this formula, so none was compared.", "r²SCAN puts the magnetic metals Cr, Fe and Co too low in energy beside many of their compounds, so one that has been made can seem unstable, most of all where that element is among its competing phases. In our tests, the formation energies of CoSb, Co₂P, Zr₂Co, HfCo₂, FeGe, FeSi and Cr₃Si lay about 0.1 to 0.2 eV per atom above measured ones, but those of Pt's alloys with Cr or Fe (CrPt₃, FePt, FePt₃ and Fe₃Pt) lay about as far below."], "values": {"formation_energy_eV_per_atom": -0.339, "energy_above_hull_meV_per_atom": 60, "cohesive_energy_eV_per_atom": 3.86, "band_gap_eV": 0.0, "states_at_fermi_level_per_eV_per_atom": 0.44, "unenhanced_sommerfeld_coefficient_mJ_per_K2_per_mol_of_atoms": 1.03, "density_g_per_cm3": 4.1, "volume_Å3_per_atom": 20.54, "magnetic_order": "none", "dimensions_of_bonding": 3, "is_polar": false, "nearest_neighbours_Å": {"Co–Al": 2.3, "Ba–Al": 3.42}, "neighbours": {"Ba": "12 Al at 3.42 to 3.77 Å, 1 Co at 3.45 Å and 4 Ba (2 at 4.00 and 2 at 4.16 Å)", "Co": "8 Al (2 at 2.30, 4 at 2.51 and 2 at 2.59 Å) and 1 Ba at 3.45 Å", "Al1": "2 Co at 2.30 Å (180° apart), 8 Al (4 at 2.81 and 4 at 2.83 Å) and 2 Ba at 3.77 Å", "Al2": "2 Co at 2.59 Å, 8 Al (2 at 2.68, 4 at 2.83 and 2 at 2.94 Å) and 2 Ba at 3.42 Å", "Al3": "2 Co at 2.51 Å, 5 Al at 2.68 to 2.94 Å and 4 Ba (2 at 3.52 and 2 at 3.67 Å)"}, "lowest_mixture_of_other_formulas": [{"formula": "BaCo2Al9", "space_group": "P6/mmm", "share_of_atoms": 0.564, "formation_energy_eV_per_atom": -0.416, "structure_is_by_analogy": true}, {"formula": "Ba7Al10", "space_group": "R-3m", "share_of_atoms": 0.291, "formation_energy_eV_per_atom": -0.299, "structure_is_from": "the Materials Project"}, {"formula": "CoAl", "space_group": "Pm-3m", "share_of_atoms": 0.145, "formation_energy_eV_per_atom": -0.537, "structure_is_from": "the Materials Project"}], "energy_above_that_mixture_meV_per_atom": 60}, "structure": {"cell": {"a": 7.827, "b": 4.002, "c": 7.868}, "sites": [["Ba", "2e", 0.25, 0, 0.4096], ["Co", "2e", 0.25, 0, 0.8476], ["Al", "2a", 0, 0, 0], ["Al", "2f", 0.25, 0.5, 0.0564], ["Al", "4j", 0.0775, 0.5, 0.7616]], "relaxed_in": "r²SCAN", "before_relaxation": {"source": "a calculated one from the Alexandria database", "space_group": "Pmma", "cell": {"a": 7.801, "b": 4.036, "c": 7.889}, "sites": [["Ba", "2e", 0.25, 0, 0.406], ["Co", "2e", 0.25, 0, 0.8431], ["Al", "2a", 0, 0, 0], ["Al", "2f", 0.25, 0.5, 0.0527], ["Al", "4j", 0.0766, 0.5, 0.753]]}}, "notes_on_the_results": {"notes": ["No lower state came from starting with parallel or opposed spins."]}, "run_times": {"relaxation_and_ground_state": ["The learned potential PET-OMat, first guess at the structure, which DFT may not use (12 atoms): 9 s on 4 vCPUs (AMD EPYC).", "r²SCAN single point, 9 runs (12 atoms): from 8 s (192 k-points, light settings) to 34 s (160 k-points, spin-polarised, light settings) on 4 vCPUs (AMD EPYC), summing to 2.9 min.", "r²SCAN single point, 4 runs (24 atoms, spin-polarised, light settings): from 12 s (80 k-points) to 14 s (96 k-points) on 16 vCPUs (AMD EPYC), summing to 51 s.", "r²SCAN relaxation, 2 runs (12 atoms): 6 s (160 k-points, 6 steps) and 12 s (350 k-points, 4 steps) on 16 vCPUs (AMD EPYC).", "r²SCAN single point with band energies (12 atoms, 192 k-points, bands at 170 k-points): 10 s on 16 vCPUs (AMD EPYC).", "Together these used 33 vCPU-minutes."]}}